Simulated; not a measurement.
{"series": "Core levels after adsorption of the radicals CH3, NH2, OH and F on bare TiN(100)", "what_changes": "the element", "about": "These values are gathered from the members' own records, and the series may have further members that aren't given here. A pair of members is compared in the methods that have both. The methods disagree on it if two put it in opposite orders, each by more than any stated margin, and it's otherwise too close to tell if one is within that margin. Signs are counted likewise. A percentage is null where the mean size is within the margin. Agreement between methods doesn't show that they're right.", "quantities": [{"quantity": "shift from the substrate's own line, of a surface atom that the species has changed, in eV", "methods_and_checks": ["Plane-wave PAW DFT in VASP 6.6.1, as the difference of total energies with and without a core hole, corrected on a surface for the hole's periodic images. Each functional takes the same structure, which r²SCAN+rVV10 in our DFT code relaxed, mostly from a learned potential's proposal. Each element's binding energies are tied to one measured line, so the functionals' agreement on their size shows little, and it's their changes between members that test them. The runs have a frozen core, and on our test molecules r²SCAN's 2p shifts of Al, Si, P and S were on average 6 to 7% larger than all-electron PySCF's, by up to 0.6 eV, and some metals' were off by as large a share or more. A small shift whose initial- and final-state parts nearly cancel can be off by a larger one. A member with unlike atoms of an element gives the sort that its note names. Unless the quantity names an element, that atom can be of another element from one member to the next, as the one that binds comes first. Outside metals each face has its own zero, its vacuum level, so a change of binding energy between faces includes that of their potentials, and spectra wouldn't show it as it stands. Members can differ in their site and coverage, and their own records have the known errors."], "members": [{"member": "CH3", "note": "2p3/2 of surface Ti bonded to 5 N, and to C of the species; its sort is unchecked against measurements", "r²SCAN": 0.42, "RPBE": 0.3, "PBEsol": 0.27}, {"member": "NH2", "note": "2p3/2 of surface Ti bonded to 5 N, and to N of the species; its sort is unchecked against measurements", "r²SCAN": 0.65, "RPBE": 0.55, "PBEsol": 0.53}, {"member": "OH", "note": "2p3/2 of surface Ti bonded to 5 N, and to O of the species; its sort is unchecked against measurements", "r²SCAN": 0.85, "RPBE": 0.74, "PBEsol": 0.73}, {"member": "F", "note": "2p3/2 of surface Ti bonded to 5 N, and to F of the species; its sort is unchecked against measurements", "r²SCAN": 0.89, "RPBE": 0.79, "PBEsol": 0.78}], "agreement": {"margin": 0.1, "all methods": {"on_each_member's_sign": {"agree": 4, "disagree": 0}, "on_each_pair's_order": {"agree": 5, "disagree": 0, "too_close_to_tell": 1}}, "RPBE against r²SCAN": {"on_each_member's_sign": {"agree": 4, "disagree": 0}, "on_each_pair's_order": {"agree": 5, "disagree": 0, "too_close_to_tell": 1}, "mean_difference": -0.107, "mean_absolute_difference_as_percent_of_the_mean_size": 15.3, "mean_absolute_difference_in_changes_between_members_as_percent_of_their_mean_size": 4.3}, "PBEsol against r²SCAN": {"on_each_member's_sign": {"agree": 4, "disagree": 0}, "on_each_pair's_order": {"agree": 5, "disagree": 0, "too_close_to_tell": 1}, "mean_difference": -0.125, "mean_absolute_difference_as_percent_of_the_mean_size": 17.8, "mean_absolute_difference_in_changes_between_members_as_percent_of_their_mean_size": 7.5}}}]}